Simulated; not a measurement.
{"formula": "BeCdSi2P4", "space_group": "I-4", "property": "point defect", "of": {"defect": "Li on Cd's site"}, "method": {"name": "HSE06 supercell at one k-point, with the atoms held where r²SCAN left them after a search in PBEsol, and corrected for its size", "program": "VASP 6.6.1, with our DFT code for the band gap and the permittivities, and pydefect 0.10.1 for the correction"}, "notes": ["Charges from +1 to −1 were calculated, in a supercell of 48 atoms whose images lie 10.0 Å apart. There, at one mean-value k-point, away from Γ, VASP relaxed nine defect structures with PBEsol, and then, with r²SCAN, the best at each charge that the defect held. A relaxation stops, often at its first step in the second functional, once it is predicted to gain under 4 meV more in the first or 8 meV in the second, and that gain is counted. One that runs out of steps may have up to 50 meV left. The size correction (after Kumagai and Oba) uses a static permittivity of 11.1 to 11.3 by axis.", "Only the nearest neighbours are listed, so longer bonds may be left out.", "A shallow level's depth isn't the hybrid's own, since the model takes its mass and permittivity from the study in r²SCAN.", "The remaining notes are on the crystal's structure and ground state.", "The gap in r²SCAN is typically 20 to 30% too narrow, by our tests."], "caution": "Some of these results are doubtful; see the notes after them.", "structure": {"cell": {"a": 5.376, "c": 10.466}, "sites": [["Be", "2a", 0, 0, 0], ["Cd", "2c", 0, 0.5, 0.25], ["Si", "2b", 0, 0, 0.5], ["Si", "2d", 0, 0.5, 0.75], ["P", "8g", 0.2257, 0.2668, 0.8856]], "relaxed_in": "r²SCAN", "starting_structure": "a calculated one from the Open Quantum Materials Database"}, "values": {"host_band_gap_eV": 2.06, "stable_charges": [0, -1], "transition_levels": [{"charges": "0/-1", "above_valence_band_eV": 0.05, "below_conduction_band_eV": 2.01, "kind": "shallow acceptor"}]}, "ground_state": {"method": "r²SCAN", "program": "our DFT code", "energy_above_hull_meV_per_atom": 48, "magnetic_order": "none"}, "notes_on_the_results": {"notes": ["VASP then ran HSE06 on two of the defect's structures and on the perfect cell, with the atoms held. Those are the states that were stable in r²SCAN or might become so, and the hybrid hasn't tested any other charge. The valence-band top is the perfect cell's highest level, moved by r²SCAN's step from its k-point to the true top, and the gap of 2.1 eV is HSE06's by our DFT code.", "As the Fermi level rises through the gap, the defect's charge goes from 0 to −1. (0/−1) is shallow: no deeper state of its hole was found, and a hydrogen-like model with a calculated band mass of 0.47 free-electron masses binds it by roughly 0.051 eV. No positive state was found to be stable in the gap.", "Counting from the valence-band top, the study from r²SCAN's energies, in the same gap, has (0/−1) shallow, about 0.051 eV from the valence-band top by a hydrogen-like model.", "At a charge of −1, it has 4 P at 2.39 Å, where Cd had 4 P at 2.50 Å.", "In HSE06 some of the charge is in a band at a charge of 0, so that state is left out.", "These further numbers aren't settled. A state at a charge of 0 isn't counted, since some of the charge is in a band. If it is counted, then by HSE06's own states, at 0 and −1, (0/−1) lies 0.25 eV above the valence-band top. The energy of so spread a hole depends on the cell. At its one k-point, the perfect crystal's highest filled level lies 0.12 eV below the valence-band top, and the hole gains up to 0.14 eV by exchange with itself."], "on_the_method": {"known_error": "Only two deep acceptors' levels were checked, which were 0.06 and 0.13 eV deeper than measured."}}, "run_times": {"this_property": ["Our DFT code, r²SCAN single point (8 atoms, 75 k-points): 6 s on 4 vCPUs (Intel Xeon Platinum 8488C).", "Our DFT code, HSE06 single point with band energies (8 atoms, 75 k-points, bands at 3 k-points): 46 s on 16 vCPUs (AMD EPYC).", "Our DFT code, r²SCAN single point with band energies (8 atoms, 128 k-points, bands at 4 k-points): 6 s on 4 vCPUs (AMD EPYC).", "Our DFT code, r²SCAN DFPT Γ-point phonons, permittivity and Born charges with their ground state (8 atoms, 5×5×5 k-mesh, further k-points of its own for the field's response): 25 s on 16 vCPUs (AMD EPYC).", "pydefect, finite-size charge corrections, 9 runs: 2 to 3 s each on 4 vCPUs (AMD EPYC), summing to 23 s.", "Its runs, timed or not, include those on the perfect crystal, and the semilocal search for the defect's structures."]}}